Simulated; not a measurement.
{"formula": "CsGaH4", "space_group": "Pnma", "property": "band gap", "method": {"name": "HSE06, without phonons or spin–orbit coupling, but for the values that name the coupling", "program": "dft"}, "structure": {"cell": {"a": 9.974, "b": 5.839, "c": 7.95}, "sites": [["Cs", "4c", 0.1966, 0.25, 0.1517], ["Ga", "4c", 0.0405, 0.25, 0.704], ["H", "4c", 0.1323, 0.25, 0.5416], ["H", "4c", 0.3853, 0.25, 0.8385], ["H", "8d", 0.0735, 0.0298, 0.815]], "relaxed_in": "r²SCAN", "starting_structure": "a calculated one from the Open Quantum Materials Database"}, "values": {"band_gap_eV": 5.95, "gap_type": "direct", "valence_top_at": "Γ", "conduction_bottom_at": "Γ", "least_direct_gap_eV": 5.95, "band_gap_with_spin_orbit_eV": 5.95}, "ground_state": {"method": "r²SCAN", "program": "dft", "energy_above_hull_meV_per_atom": 0, "band_gap_eV": 5.29, "magnetic_order": "none"}, "notes_on_the_results": {"notes": ["Spin–orbit coupling doesn't change the gap in r²SCAN on this structure, and so is taken not to change HSE06's."], "on_the_method": {"known_error": "In our tests on crystals other than halides to which it gave 4 to 6 eV, HSE06 missed 14 measured band gaps by 0.4 eV on average, nearly always too narrow, and 28 edges of absorption by as much, either way."}}, "run_times": {"this_property": ["HSE06 single point with band energies (24 atoms, 18 k-points, bands at 6 k-points): 26 s on 16 vCPUs (AMD EPYC).", "r²SCAN+SOC single point with band energies (24 atoms, 24 k-points, with a search for the band edges over many further k-points): 17 s on 16 vCPUs (AMD EPYC).", "Together these used 11 vCPU-minutes.", "Of these, the runs added for a study of the band edges with spin–orbit coupling (methods run: r²SCAN+SOC) used 4.5 vCPU-minutes.", "A calculation may also rest on runs that weren't added for it."]}}